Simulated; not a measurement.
{"material": "amorphous SiO₂/largely crystalline HfO₂ with an oxide layer of 75% Lu and 25% P", "family": "dipole layers between amorphous silica and largely crystalline hafnia", "design": {"dopant": "Lu", "codopant": "P", "share": 25}, "added_cations_1e14_per_cm2": {"Lu": 5.44, "P": 1.81}, "method": "Learned potentials made this structure. NEP89 quenched the two films, and PET-MAD relaxed them, and then, with every mass set to 25 u, melted the middle of the stack at 5000 K, held it at 3200 K for 4.5 ps, cooled it to 1400 K in 9 ps and then to 100 K, and relaxed it. r²SCAN at 500 eV (PAW, Γ point, dipole correction) then relaxed it for up to 12 steps, towards 0.12 eV/Å. Atoms tagged 0 stayed where the potentials put them, and those tagged 2 moved as one body. The undoped stacks' and crystalline oxides' values were calculated beforehand in the DFT code, with the same PAW files. A threshold shift is the vacuum step of a blank, which is the same stack with a layer of HfO₂, less this stack's. In trials with P alone, no chain of bonds joined the silica to the hafnia in 3 of 16 cells. The shift of such a cell is that of two separate faces with the oxide between them, and not of a bonded gate stack.", "check_against_measurements": "This method missed its check: for six elements, differences between mean shifts were 0.32 V off, where 0.25 was allowed and predicting no change gives 0.44. That supports a large change's direction, and not its size. The other quantities are unchecked. No measured shift was compared for Lu. No measured shift was compared for P.", "limits": "There is no silicon channel, gate metal or fixed charge, and the layer was put at the interface by hand. The potentials have no explicit long-range electrostatics. PET-MAD's energies favour large dipoles more than r²SCAN's do, so it probably exaggerates differences between layers. The slab's free faces can set its gap. The melt's height is fixed by an assumed volume for each oxide, which the added thickness mostly repeats.", "note": "This is one small glass. Its step scatters from glass to glass by 0.6 to 1.2 V, depending on the layer, so only the mean of many is a prediction. A state's shares are as the DFT code divides it among the atoms, and another division would give other shares.", "zero_of_the_shifts": "The blank only adds HfO₂ to HfO₂, which should shift nothing, yet its vacuum step lies 0.26 ± 0.05 V from that of the stack with no layer, for an unknown cause. So the zero of these shifts is unsure by about that much, and those from the blank were mostly more negative than the measured ones.", "threshold_shift_of_all_cells_V": {"mean": -0.301, "standard_error": 0.088, "cells": 125, "mean_from_the_stack_with_no_layer": -0.046}, "r2SCAN": {"vacuum_step_hafnia_less_silica_eV": -2.025, "slab_gap_eV": 3.902, "highest_filled_state_shares": {"O": 0.94, "Si": 0.03, "Hf": 0.0, "Lu": 0.03, "P": 0.0}, "lowest_empty_state_shares": {"O": 0.42, "Si": 0.0, "Hf": 0.57, "Lu": 0.0, "P": 0.0}, "threshold_shift_V": 0.505, "largest_force_left_eV_per_angstrom": 0.109, "dopants": {"Lu": {"effective_coordination_number": 5.82, "oxygen_bond_angstrom": 2.243, "share_of_its_oxygens_on_Si": 0.39, "share_of_its_oxygens_on_Hf": 0.61}, "P": {"effective_coordination_number": 3.96, "oxygen_bond_angstrom": 1.546, "share_of_its_oxygens_on_Si": 0.0, "share_of_its_oxygens_on_Hf": 0.25}}, "Si_O_Si_bridges": 42, "oxygens_on_one_Si": 12, "O_O_bonds": 0}, "structure_from_the_learned_potentials": {"cell_angstrom": [10.5, 10.5, 29.0], "elements": "O Si O Si O O O Si O O Si Si O O Si Si O Si O Si O O O O O O Si O O Si Si O Si O O O O O O O O O Si O Si Si Si Si O O O O O O O O Si Si O O O O Si Si O O Si O O O O Si O O Hf O Hf O O O O O O O Hf Hf O Hf O O O O O O O O O O O Hf O Hf O O O Hf Hf O Hf O Hf O O O O Hf O O O O O Hf Hf Hf O Hf O Hf O O O O O Hf Hf O Hf Hf Hf O Hf O Hf O Lu O O P O O Lu O P Lu O O O Lu O O Lu O O O O Lu", "tags": "1001101011100111000101100011100111001000000110010111100010001011001111101211211111111112221221112222222121112221222121212221111122212112222111221111111111111111111111", "positions_angstrom": [[8.257, 1.466, 11.32], [8.084, 5.656, 6.449], [2.458, 1.23, 7.646], [2.147, 1.884, 10.876], [4.025, 6.037, 9.769], [4.621, 7.228, 5.354], [2.423, 3.009, 9.727], [8.967, 0.831, 7.034], [2.798, 5.152, 12.149], [3.946, 7.364, 12.068], [4.482, 0.881, 12.534], [7.81, 8.662, 6.651], [7.625, 8.585, 8.284], [5.5, 8.225, 10.238], [3.102, 6.305, 11.078], [6.549, 9.144, 9.398], [8.011, 5.58, 8.078], [2.859, 3.557, 5.616], [8.404, 7.239, 6.122], [5.226, 8.362, 11.827], [5.014, 1.647, 7.092], [8.616, 9.976, 13.111], [9.539, 4.387, 12.578], [6.356, 9.006, 6.019], [0.539, 3.223, 7.814], [4.599, 8.04, 7.818], [6.851, 2.264, 11.116], [9.42, 4.15, 9.861], [6.488, 7.767, 12.648], [5.016, 5.669, 5.768], [3.93, 6.607, 8.244], [7.301, 9.762, 10.68], [1.232, 7.385, 9.066], [5.819, 1.793, 12.302], [9.648, 1.973, 6.085], [4.716, 5.544, 7.346], [1.228, 0.824, 10.115], [10.43, 6.488, 8.802], [6.643, 5.344, 5.684], [5.637, 10.237, 8.607], [2.336, 6.854, 8.002], [2.965, 3.714, 7.228], [6.07, 1.26, 8.239], [7.203, 3.817, 11.401], [6.584, 6.97, 14.028], [10.417, 3.417, 6.295], [4.815, 8.59, 6.288], [1.04, 1.972, 16.99], [9.85, 0.458, 8.328], [9.825, 9.813, 10.765], [1.534, 1.643, 15.466], [3.744, 1.331, 13.927], [1.772, 7.076, 10.563], [3.967, 4.629, 5.021], [7.546, 1.38, 7.592], [0.984, 8.976, 8.893], [8.529, 10.363, 11.562], [3.644, 0.997, 6.503], [3.87, 9.921, 6.073], [9.304, 4.615, 6.064], [4.869, 9.8, 12.483], [1.226, 3.705, 5.313], [9.115, 5.66, 9.264], [8.662, 4.562, 11.283], [8.76, 9.914, 6.246], [3.258, 1.998, 5.257], [0.208, 10.263, 9.499], [7.434, 5.587, 14.051], [6.147, 2.092, 9.645], [8.434, 6.127, 10.698], [3.534, 1.148, 11.257], [2.073, 2.758, 8.18], [8.062, 5.8, 18.967], [3.246, 9.205, 22.157], [8.937, 4.025, 18.537], [8.421, 7.957, 20.322], [1.494, 8.091, 22.442], [10.497, 4.962, 19.307], [5.129, 6.43, 14.477], [4.471, 1.349, 18.495], [0.664, 7.108, 17.983], [3.228, 7.915, 18.372], [5.1, 2.811, 20.357], [0.989, 4.313, 14.939], [4.204, 9.759, 18.932], [3.326, 6.535, 19.815], [6.641, 7.891, 18.266], [10.245, 0.178, 23.545], [8.494, 4.276, 23.971], [4.992, 4.275, 23.979], [4.883, 8.102, 20.314], [8.496, 1.47, 23.92], [1.497, 9.53, 23.969], [6.344, 5.349, 16.729], [7.463, 2.47, 17.777], [1.507, 2.328, 20.192], [10.244, 9.206, 22.156], [8.493, 9.528, 23.971], [4.994, 6.718, 23.922], [3.246, 5.425, 23.547], [10.242, 1.428, 21.96], [3.246, 0.175, 23.548], [1.491, 6.72, 23.914], [8.235, 3.077, 20.202], [1.49, 1.471, 23.918], [0.341, 0.575, 19.936], [10.253, 6.92, 19.776], [2.716, 4.809, 18.876], [6.745, 0.176, 23.547], [3.247, 3.956, 22.156], [8.493, 2.84, 22.445], [6.346, 10.3, 19.266], [6.74, 3.957, 22.158], [3.246, 1.429, 21.965], [4.995, 9.527, 23.974], [2.153, 2.995, 14.009], [6.739, 6.679, 21.965], [0.655, 0.628, 17.81], [6.742, 9.207, 22.155], [2.308, 10.139, 19.554], [10.244, 6.678, 21.961], [8.493, 8.091, 22.445], [6.743, 5.425, 23.549], [1.5, 8.973, 17.831], [5.047, 5.493, 19.823], [8.189, 9.359, 18.841], [10.433, 3.088, 17.34], [7.702, 6.712, 16.922], [1.497, 4.278, 23.971], [3.246, 6.679, 21.964], [4.998, 1.47, 23.924], [10.396, 9.153, 19.256], [8.496, 6.717, 23.915], [3.264, 2.883, 19.386], [6.498, 6.717, 19.894], [10.246, 3.954, 22.156], [4.994, 8.089, 22.446], [1.496, 2.84, 22.444], [10.245, 5.426, 23.544], [1.539, 7.454, 20.434], [6.7, 1.733, 19.722], [9.268, 5.349, 16.777], [4.994, 2.839, 22.448], [6.743, 1.431, 21.964], [8.88, 9.364, 15.075], [8.825, 0.658, 19.571], [3.734, 4.045, 14.668], [0.966, 7.704, 14.962], [2.499, 2.607, 17.464], [1.526, 2.475, 12.232], [1.102, 5.141, 17.228], [7.956, 3.154, 15.372], [7.356, 2.042, 16.245], [5.877, 4.326, 15.026], [10.023, 7.191, 14.725], [3.362, 9.934, 17.057], [0.763, 9.016, 15.801], [3.143, 6.171, 13.968], [1.852, 6.696, 15.778], [5.839, 2.108, 15.914], [9.43, 4.834, 14.553], [1.757, 7.906, 13.7], [7.271, 7.895, 15.189], [8.809, 8.612, 17.146], [7.975, 0.67, 16.068], [3.831, 1.268, 16.216]]}, "structure_after_r2SCAN": {"cell_angstrom": [10.5, 10.5, 29.0], "elements": "O Si O Si O O O Si O O Si Si O O Si Si O Si O Si O O O O O O Si O O Si Si O Si O O O O O O O O O Si O Si Si Si Si O O O O O O O O Si Si O O O O Si Si O O Si O O O O Si O O Hf O Hf O O O O O O O Hf Hf O Hf O O O O O O O O O O O Hf O Hf O O O Hf Hf O Hf O Hf O O O O Hf O O O O O Hf Hf Hf O Hf O Hf O O O O O Hf Hf O Hf Hf Hf O Hf O Hf O Lu O O P O O Lu O P Lu O O O Lu O O Lu O O O O Lu", "tags": "1001101011100111000101100011100111001000000110010111100010001011001111101211211111111112221221112222222121112221222121212221111122212112222111221111111111111111111111", "positions_angstrom": [[8.333, 1.552, 11.136], [8.084, 5.656, 6.449], [2.458, 1.23, 7.646], [2.161, 1.895, 10.838], [4.036, 6.003, 9.768], [4.621, 7.228, 5.354], [2.411, 3.048, 9.717], [8.967, 0.831, 7.034], [2.868, 5.13, 12.234], [4.007, 7.324, 12.048], [4.52, 0.949, 12.452], [7.81, 8.662, 6.651], [7.625, 8.585, 8.284], [5.495, 8.248, 10.212], [3.134, 6.265, 11.085], [6.56, 9.16, 9.389], [8.011, 5.58, 8.078], [2.859, 3.557, 5.616], [8.404, 7.239, 6.122], [5.209, 8.423, 11.787], [5.014, 1.647, 7.092], [8.62, 10.197, 13.044], [9.566, 4.452, 12.58], [6.356, 9.006, 6.019], [0.539, 3.223, 7.814], [4.599, 8.04, 7.818], [6.894, 2.308, 11.039], [9.42, 4.164, 9.864], [6.534, 7.937, 12.569], [5.016, 5.669, 5.768], [3.93, 6.607, 8.244], [7.294, 9.829, 10.653], [1.236, 7.381, 9.075], [5.928, 1.721, 12.213], [9.648, 1.973, 6.085], [4.716, 5.544, 7.346], [1.255, 0.817, 10.096], [10.43, 6.488, 8.802], [6.643, 5.344, 5.684], [5.637, 10.237, 8.607], [2.336, 6.854, 8.002], [2.965, 3.714, 7.228], [6.07, 1.26, 8.239], [7.209, 3.855, 11.416], [6.71, 7.269, 13.997], [10.417, 3.417, 6.295], [4.815, 8.59, 6.288], [1.203, 2.516, 16.814], [9.85, 0.458, 8.328], [9.829, 9.814, 10.743], [1.66, 2.194, 15.29], [3.843, 1.582, 13.794], [1.791, 7.017, 10.573], [3.967, 4.629, 5.021], [7.546, 1.38, 7.592], [0.984, 8.976, 8.893], [8.545, 10.464, 11.473], [3.644, 0.997, 6.503], [3.87, 9.921, 6.073], [9.304, 4.615, 6.064], [4.768, 9.831, 12.452], [1.226, 3.705, 5.313], [9.113, 5.669, 9.262], [8.673, 4.591, 11.284], [8.76, 9.914, 6.246], [3.258, 1.998, 5.257], [0.22, 10.269, 9.485], [7.627, 5.931, 14.053], [6.14, 2.158, 9.599], [8.445, 6.15, 10.696], [3.588, 1.222, 11.169], [2.073, 2.758, 8.18], [8.296, 6.359, 18.871], [3.48, 9.792, 21.995], [9.134, 4.569, 18.388], [8.613, 8.564, 20.153], [1.728, 8.678, 22.281], [10.7, 5.492, 19.15], [5.28, 6.69, 14.512], [4.543, 1.898, 18.289], [0.93, 7.606, 17.864], [3.464, 8.47, 18.188], [5.336, 3.328, 20.182], [1.325, 4.881, 14.678], [4.387, 10.329, 18.713], [3.532, 7.114, 19.657], [6.818, 8.41, 18.089], [10.478, 0.765, 23.384], [8.727, 4.863, 23.81], [5.226, 4.862, 23.817], [5.099, 8.686, 20.156], [8.73, 2.057, 23.759], [1.73, 10.117, 23.808], [6.601, 5.642, 16.765], [7.703, 2.92, 17.683], [1.734, 2.856, 20.027], [10.477, 9.793, 21.994], [8.726, 10.115, 23.81], [5.227, 7.306, 23.76], [3.479, 6.012, 23.386], [10.475, 2.015, 21.799], [3.48, 0.762, 23.386], [1.725, 7.307, 23.753], [8.485, 3.624, 20.075], [1.724, 2.058, 23.756], [0.555, 1.099, 19.766], [10.447, 7.482, 19.594], [2.934, 5.376, 18.749], [6.978, 0.763, 23.386], [3.48, 4.543, 21.995], [8.726, 3.427, 22.284], [6.529, 10.877, 19.041], [6.974, 4.544, 21.996], [3.48, 2.016, 21.804], [5.228, 10.114, 23.813], [2.349, 3.413, 13.724], [6.972, 7.266, 21.804], [0.847, 1.175, 17.652], [6.975, 9.794, 21.994], [2.487, 10.645, 19.389], [10.477, 7.265, 21.8], [8.726, 8.678, 22.284], [6.976, 6.012, 23.388], [1.713, 9.491, 17.644], [5.251, 6.067, 19.731], [8.374, 9.902, 18.612], [10.574, 3.615, 17.149], [7.866, 7.135, 16.819], [1.73, 4.865, 23.81], [3.479, 7.266, 21.802], [5.231, 2.057, 23.762], [10.585, 9.689, 19.046], [8.729, 7.304, 23.754], [3.48, 3.42, 19.217], [6.698, 7.288, 19.749], [10.479, 4.541, 21.994], [5.228, 8.676, 22.285], [1.729, 3.427, 22.282], [10.479, 6.013, 23.383], [1.749, 8.023, 20.276], [6.978, 2.254, 19.623], [9.467, 5.838, 16.642], [5.227, 3.426, 22.286], [6.976, 2.018, 21.802], [9.086, 9.688, 14.976], [9.015, 1.16, 19.471], [3.993, 4.2, 14.717], [1.165, 8.109, 14.814], [2.611, 3.235, 17.308], [1.546, 2.502, 12.182], [1.35, 5.61, 17.153], [8.226, 3.461, 15.285], [7.626, 2.385, 16.194], [6.118, 4.634, 15.043], [10.227, 7.579, 14.586], [3.486, 10.503, 16.862], [0.941, 9.46, 15.586], [3.265, 6.379, 14.02], [2.058, 7.185, 15.72], [6.117, 2.396, 15.827], [9.664, 5.209, 14.471], [1.971, 8.186, 13.551], [7.393, 8.269, 15.092], [9.054, 8.934, 17.036], [8.256, 0.998, 16.143], [3.982, 1.873, 16.016]]}, "run_times": ["melt and quench of 2 cells with the learned potential PET-MAD, 64 runs (166 atoms): 4,031 to 7,036 s each on 4 vCPUs (AMD EPYC).", "r²SCAN relaxation, 126 runs (166 atoms): 109 to 1,159 s each on 16 vCPUs (AMD EPYC, Intel Xeon).", "HSE06 single point, 4 runs (166 atoms): 487 to 1,197 s each on 16 vCPUs (AMD EPYC, Intel Xeon)."]}